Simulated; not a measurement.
{"formula": "C16H15N3O2S", "space_group": "P-1", "property": "Bader charges", "method": {"name": "r²SCAN+rVV10, with Bader's analysis of the density", "program": "our DFT code", "known_error": "In our tests on over 100 crystals, our DFT code's and VASP's mean charges of an element differed by 0.01 e in the median, and by about 0.3 e at most, in perchlorates, where our DFT code's match a calculation with all the electrons."}, "notes": ["Sites are numbered by element in the order of the structure's list, and are given only where an element's atoms differ by 0.05 e or more.", "A Bader charge is not an oxidation state: in a salt it's usually smaller, and in an alloy it also counts how the atoms share the space.", "Our own script averages the atoms' charges, and gives any maximum of the density on a bond between two like atoms of a non-metal or metalloid to those atoms.", "The remaining notes are on the crystal's structure and ground state.", "In a crystal of molecules, the gap in r²SCAN+rVV10 was typically 35 to 45% narrower than by G₀W₀ in our tests."], "values": {"mean_charges_e": {"C": 0.03, "H": 0.07, "O": -1.38, "N": -0.52, "S": 2.71}, "charges_of_unlike_sites_e": {"C1": 0.45, "C2": -0.05, "C3": -0.04, "C4": -0.04, "C5": -0.02, "C6": 0.32, "C7": -0.02, "C8": 0.3, "C9": -0.01, "C10": -0.04, "C11": -0.04, "C12": -0.23, "C13": 0.0, "C14": -0.01, "C15": -0.01, "C16": -0.02, "H1": 0.09, "H2": 0.08, "H3": 0.2, "H4": 0.08, "H5": 0.04, "H6": 0.08, "H7": 0.06, "H8": 0.02, "H9": 0.05, "H10": 0.09, "H11": 0.12, "H12": 0.05, "H13": 0.05, "H14": 0.03, "H15": 0.05, "N1": -0.85, "N2": -0.09, "N3": -0.63}, "mean_basin_volumes_Å3": {"C": 10.8, "H": 6.5, "O": 18.3, "N": 12.7, "S": 6.8}}, "structure": {"cell": {"a": 5.735, "b": 11.088, "c": 11.764, "alpha": 80.81, "beta": 76.56, "gamma": 86.08}, "sites": [["C", "2i", 0.0066, 0.3976, 0.3281], ["C", "2i", 0.0507, 0.71, 0.1151], ["C", "2i", 0.0798, 0.7474, -0.0054], ["C", "2i", 0.0928, 0.279, 0.063], ["C", "2i", 0.1499, 0.3548, 0.8207], ["C", "2i", 0.1828, 0.3904, 0.6891], ["C", "2i", 0.1988, 0.088, 0.5796], ["C", "2i", 0.2151, 0.3551, 0.3623], ["C", "2i", 0.2129, 0.0513, 0.6963], ["C", "2i", 0.2905, 0.3459, 1.0002], ["C", "2i", 0.3185, 0.3842, 0.8792], ["C", "2i", 0.3804, 0.1575, 0.5034], ["C", "2i", 0.4048, 0.0842, 0.7381], ["C", "2i", 0.416, 0.8457, 0.3404], ["C", "2i", 0.4254, 0.8091, 0.4574], ["C", "2i", 0.4235, 0.0433, 0.8632], ["H", "2i", 0.0484, 0.0626, 0.5485], ["H", "2i", 0.073, 0.2457, 0.1562], ["H", "2i", 0.1267, 0.6451, 0.7022], ["H", "2i", 0.0735, -0.0049, 0.7549], ["H", "2i", 0.1842, 0.7312, 0.1604], ["H", "2i", 0.1552, 0.3129, 0.6477], ["H", "2i", 0.2362, 0.7971, 0.9445], ["H", "2i", 0.2499, 0.0183, 0.9204], ["H", "2i", 0.2662, 0.819, 0.3093], ["H", "2i", 0.2856, 0.7544, 0.5169], ["H", "2i", 0.3595, 0.426, 0.6479], ["H", "2i", 0.4244, 0.3676, 0.045], ["H", "2i", 0.4731, 0.4359, 0.8297], ["H", "2i", 0.506, 0.885, 0.1017], ["H", "2i", 0.4535, 0.0365, 0.1326], ["O", "2i", 0.1915, 0.1352, 0.3261], ["O", "2i", 0.406, 0.7718, 0.7163], ["N", "2i", 0.0053, 0.4837, 0.6597], ["N", "2i", 0.1816, 0.5462, 0.3801], ["N", "2i", 0.3166, 0.4479, 0.3935], ["S", "2i", 0.3561, 0.21, 0.3576]], "relaxed_in": "r²SCAN+rVV10", "starting_structure": "a measured one from the Crystallography Open Database"}, "ground_state": {"method": "r²SCAN+rVV10", "program": "our DFT code", "energy_above_hull_meV_per_atom": 261, "magnetic_order": "none"}, "notes_on_the_results": {"notes": ["The remaining notes are on the crystal's structure and ground state.", "Its volume ends 6% smaller than in the measured structure from which it began. The calculation leaves out thermal and zero-point expansion."]}, "run_times": {"this_property": ["Our DFT code, r²SCAN+rVV10 single point with Bader charges (74 atoms, 72 k-points): 27 s on 16 vCPUs (AMD EPYC)."]}}